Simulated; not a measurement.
{"formula": "RbLiSnAs2", "space_group": "C2/m", "property": "effective masses", "method": {"name": "r²SCAN+rVV10 without spin–orbit coupling or phonons, as the bare bands' conductivity masses, averaged over each edge's carriers at 300 K", "program": "The DFT code and BoltzTraP2 26.3.1"}, "notes": ["A carrier's mass is the harmonic mean over directions.", "The distance to the next band is the least at one k-point, among the states within 0.1 eV of the edge.", "Values are capped at 50 mₑ. A heavier mass is only rough, and the interpolation's noise can make it far too light.", "Coordinates of k are in the reciprocal axes of the conventional cell."], "caution": "Some of these results are doubtful; see the notes after them.", "values": {"electron_mass_mₑ": 0.14, "electron_masses_by_direction_mₑ": {"along b": 0.073, "at 12° from [101]": 0.22, "at 6° from [10−1]": 0.34}, "electron_density_of_states_mass_mₑ": 0.16, "effective_density_of_conduction_states_at_300_K_per_cm3": 1.5e+18, "conduction_bottom_at": "Γ", "distance_to_the_next_conduction_band_eV": 0.95, "hole_mass_mₑ": 0.91, "hole_masses_by_direction_mₑ": {"along b": 0.33, "along a": 3.8, "normal to the ab plane": "over 50"}, "hole_density_of_states_mass_mₑ": 2.7, "effective_density_of_valence_states_at_300_K_per_cm3": 1.1e+20, "valence_top_at": "zone-boundary point k = (1, 0, −0.5)", "distance_to_the_next_valence_band_eV": 0.31}, "structure": {"cell": {"a": 13.738, "b": 4.255, "c": 10.016, "beta": 99.52}, "sites": [["Rb", "4i", 0.146, 0, 0.1657], ["Li", "4i", 0.184, 0, 0.5633], ["Sn", "4i", 0.4409, 0, 0.3311], ["As", "4i", 0.1278, 0, 0.8144], ["As", "4i", 0.3724, 0, 0.5644]], "relaxed_in": "r²SCAN+rVV10", "starting_structure": "a calculated one from the Alexandria database"}, "ground_state": {"method": "r²SCAN+rVV10", "program": "dft", "energy_above_hull_meV_per_atom": 1, "magnetic_order": "none"}, "notes_on_the_results": {"notes": ["Holes, whose edge lies at the zone-boundary point k = (1, 0, −0.5): 0.33 mₑ along b, 3.75 along a and 60 normal to the ab plane, with a harmonic mean of 0.91. Their density-of-states mass, with all bands and valleys, is 2.66 mₑ. At the edge's own wavevector, the next band lies 0.51 eV lower. Among the states within 0.1 eV of the edge, that vertical distance falls to about 0.31 eV.", "The gap of these bands, 0.21 eV, is well under HSE06's with spin–orbit coupling, 0.60, so a light band's mass is probably too light.", "The remaining notes are on the crystal's structure and ground state.", "In r²SCAN+rVV10, a gap as narrow as this crystal's is often half the real one, or less."], "on_the_method": {"known_error": "These bands' gap is far from HSE06's, which our tests don't cover, and a light band's mass can then be off by a factor of two or more."}}, "run_times": {"this_property": ["r²SCAN+rVV10 single point with band energies, 6 runs (10 atoms, 96 k-points): from 14 s (bands at 56 k-points) to 52 s (bands at 255 k-points) on 16 vCPUs (Intel Xeon), summing to 2.8 min.", "r²SCAN+rVV10 single point with band energies (10 atoms, 96 k-points, bands at 1 k-point): 13 s on 4 vCPUs (Intel Xeon).", "BoltzTraP2, band interpolation and Boltzmann transport (10 atoms, 3 bands, 691 irreducible k-points): 18 s on 4 vCPUs (AMD EPYC).", "Together these used 47 vCPU-minutes."]}}